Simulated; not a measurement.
{"formula": "CrSbF10", "space_group": "P2_1/c", "property": "band gap and magnetic moments under pressure", "method": {"name": "r²SCAN+U+rVV10 (U = 1 eV on Cr), from cells of slightly less and more volume with the shape and atoms relaxed, at 0 K", "program": "dft", "known_error": "In our tests of r²SCAN on nine mostly stiff crystals without moments, the gap's dE/d ln V was on average 1.0 eV from the measured one and its dE/dP 7 meV per GPa, though a soft crystal's error per GPa can be many times that, and those tests say nothing of a magnet's slopes."}, "notes": ["Its molecules, chains or layers are only weakly bound to one another, so the modulus, and any slope per GPa, is rough.", "The slopes leave out spin–orbit coupling, which can change them.", "The remaining notes are on the crystal's structure and ground state.", "In our tests on five chlorides and bromides, the gap in r²SCAN with a U was up to 1.5 eV too narrow. We have tested no fluoride, whose gap may be several eV too narrow.", "r²SCAN+U+rVV10 can choose the wrong magnetic order, or give one to a crystal that really has none."], "caution": "Some of these results are doubtful; see the notes after them.", "values": {"gap_slope_with_pressure_meV_per_GPa": -27.2, "gap_slope_with_log_volume_eV": 0.47, "least_direct_gap_slope_with_log_volume_eV": 0.42, "log_moment_slope_with_log_volume": -0.03, "hydrostatic_bulk_modulus_GPa": 17.1}, "structure": {"cell": {"a": 5.354, "b": 9.859, "c": 11.879, "beta": 99.41}, "sites": [["Cr", "4e", 0.3306, 0.2451, 0.2106], ["Sb", "2a", 0, 0, 0], ["Sb", "2c", 0, 0, 0.5], ["F", "4e", 0.0388, 0.1968, 0.2308], ["F", "4e", 0.0856, 0.5788, 0.6445], ["F", "4e", 0.1296, 0.0856, 0.6482], ["F", "4e", 0.1825, 0.6571, 0.0459], ["F", "4e", 0.2098, 0.159, 0.0546], ["F", "4e", 0.2723, 0.0688, 0.4377], ["F", "4e", 0.2813, 0.5797, 0.453], ["F", "4e", 0.4143, 0.1741, 0.8362], ["F", "4e", 0.4576, 0.6848, 0.8617], ["F", "4e", 0.4919, 0.1012, 0.2504]], "relaxed_in": "r²SCAN+U+rVV10 (U = 1 eV on Cr)", "starting_structure": "a calculated one from the Materials Project"}, "ground_state": {"method": "r²SCAN+U+rVV10", "program": "dft", "energy_above_hull_meV_per_atom": 0, "band_gap_eV": 1.15, "band_gap_with_spin_orbit_eV": 1.15, "magnetic_order": "ferromagnetic", "kind_of_order_is_decided_in_this_method": false}, "notes_on_the_results": {"notes": ["With 2% less and more volume (steps of 0.02 in ln V), and the shape and atoms relaxed, in the same magnetic order, the pressure changes by +0.37 and −0.31 GPa, which is a bulk modulus of 17.1 GPa. Each 1% of volume changes a by 0.44%, b by 0.37% and c by 0.21%, and the angles too.", "The r²SCAN+U+rVV10 gap changes by −10 meV when squeezed and by +9 meV when stretched, so dE/d ln V is 0.47 eV and dE/dP is −27.2 meV per GPa.", "The least direct gap changes by −9 meV when squeezed and by +8 meV when stretched, so its dE/d ln V is 0.42 eV and its dE/dP is −24.8 meV per GPa.", "The integral of the spin density's size, which is 0.11 μB per atom, changes by +0.06% when squeezed and by −0.05% when stretched, so d ln m/d ln V is −0.03. The net moment doesn't change.", "A slope of under 1 eV in the volume is within the method's error, so even its sign is unsure.", "The remaining notes are on the crystal's structure and ground state.", "The magnetic order is undecided, since the lowest states are too close to rank with confidence."]}, "run_times": {"this_property": ["r²SCAN+U+rVV10 relaxation in a fixed cell, 9 runs (48 atoms, 72 k-points, spin-polarised): from 68 s (1 step) to 3.8 min (5 steps) on 16 vCPUs (AMD EPYC), summing to 22 min.", "r²SCAN+U+rVV10 single point with band energies, 3 runs (48 atoms, 72 k-points, bands at 72 k-points, spin-polarised): 93 s to 1.9 min each on 16 vCPUs (AMD EPYC), summing to 5.2 min.", "Together these used 7.2 vCPU-hours."]}}